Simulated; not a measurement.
{"formula": "LiNbO3", "space_group": "R3c", "property": "point defect", "of": {"defect": "W on Nb's site"}, "method": {"name": "DD-RSH-CAM supercell at one k-point, with the atoms relaxed from where r²SCAN left them after a search in PBEsol, and corrected for its size, with r²SCAN's changes of energy in a larger supercell of 190 atoms", "program": "VASP 6.6.1, with our DFT code for the band gap and the permittivities, and pydefect 0.10.1 for the correction", "known_error": "Seventeen donors' levels were 0.19 eV from measured ones on average, but the six deeper than 0.1 eV were 0.4 off and the worst 1.7; those tests had no larger supercell and no relaxation in the hybrid."}, "notes": ["Charges from +1 to −3 were calculated, in a supercell of 80 atoms whose images lie 10.3 Å apart. There, at one mean-value k-point, away from Γ, VASP relaxed 20 defect structures with PBEsol, and then, with r²SCAN, the best at each charge that the defect held. A relaxation stops, often at its first step in the second functional, once it is predicted to gain under 4 meV more in the first or 8 meV in the second, and that gain is counted. One that runs out of steps may have up to 50 meV left. The size correction (after Kumagai and Oba) uses a static permittivity of 24 to 39 by axis.", "The remaining notes are on the crystal's structure and ground state.", "In a wide-gap oxide of Ti, V, Nb, Ta, Mo or W, the gap in r²SCAN is typically 0 to 15% below the measured edge of absorption, by our tests."], "caution": "Some of these results are doubtful; see the notes after them.", "values": {"stable_charges": null, "transition_levels": null}, "structure": {"cell": {"a": 5.137, "c": 13.885}, "sites": [["Li", "6a", 0, 0, 0], ["Nb", "6a", 0, 0, 0.2178], ["O", "18b", 0.0448, 0.3436, 0.2808]], "relaxed_in": "r²SCAN", "starting_structure": "a measured one from the Crystallography Open Database"}, "ground_state": {"method": "r²SCAN", "program": "our DFT code", "energy_above_hull_meV_per_atom": 0, "magnetic_order": "none"}, "notes_on_the_results": {"notes": ["VASP then relaxed the perfect cell and five of the defect's structures in DD-RSH-CAM, on the same lattice. The perfect cell's atoms moved by up to 0.04 Å, which gained 0.47 eV, and the defect's structures were given the same moves beforehand. The valence-band top is the perfect cell's highest level, moved by r²SCAN's step from its k-point to the true top. The gap of 6.21 eV is DD-RSH-CAM's by our DFT code on r²SCAN's structure, plus the 0.15 eV by which relaxing widened it at the cell's k-point. DD-RSH-CAM's share of exact exchange falls from 100% at short range to 20% at long range, which is the inverse of the crystal's electronic permittivity, and is half way between at 0.3 Å. Where a band edge is made of d levels whose shell isn't full, DD-RSH-CAM's gap can be far too wide: by 1 to 3 eV in the monoxides from MnO to NiO (Liu et al., 2020, J. Phys.: Condens. Matter 32, 015502). In our tests it is 0.7 eV too wide in TiO₂, whose shell is empty, and in LiCoO₂, whose cobalt has no moment, it is 6.5 eV where HSE06 gives 4.2.", "With r²SCAN, VASP also relaxed the states that are stable or nearly so in a larger supercell, of 190 atoms whose images lie 13.7 Å apart, and corrected them likewise. That changed their energies by +0.01 eV at +1, +0.03 eV at 0, +0.16 eV at −1, +0.08 eV at −2 and +0.06 eV at −3. DD-RSH-CAM wasn't run in that cell, and its energies at those charges are given the same changes.", "Its levels in DD-RSH-CAM aren't settled, since at a charge of −3 a carrier has a wide orbital, which in so small a cell gains up to 0.4 eV too much by exchange with itself.", "Counting from the valence-band top, the study from r²SCAN's energies, in HSE06's gap of 5.0 eV, has (+1/0) at 4.24 eV; (0/−2) at 4.81 eV. That puts (+1/0) 0.79 eV and (0/−2) 0.22 eV below HSE06's conduction-band bottom. Not all of that study's levels are settled.", "These further numbers aren't settled. By DD-RSH-CAM's own states, at +1, 0, −1, −2 and −3, (+1/0) lies 1.55 eV below the conduction-band bottom, (0/−2) lies 1.05 eV below the conduction-band bottom and (−2/−3) lies 0.23 eV below the conduction-band bottom. The energy of so spread an electron depends on the cell. At its one k-point, the perfect crystal's lowest empty level lies 0.00 eV above the conduction-band bottom, and the electron gains up to 0.39 eV by exchange with itself."]}, "run_times": {"this_property": ["Our DFT code, r²SCAN DFPT permittivity and Born charges with their ground state (10 atoms, 108 k-points, 108-point k-mesh for the density and further k-points of its own for the field's response): 11 s on 4 vCPUs (Intel Xeon).", "Our DFT code, RPA@r²SCAN dielectric matrix at one q-point with its ground state (10 atoms, 4 k-points, 950 empty bands, 150 eV screening cutoff): 3 s on 16 vCPUs (AMD EPYC).", "Our DFT code, DD-RSH-CAM single point (10 atoms, 4×4×4 k-mesh): 25 s on 16 vCPUs (AMD EPYC).", "Our DFT code, DD-RSH-CAM's screened stand-in single point with band energies (10 atoms, 4×4×4 k-mesh, bands at 5 k-points): 25 s on 16 vCPUs (AMD EPYC).", "Our DFT code, r²SCAN single point (10 atoms, 108 k-points): 6 s on 4 vCPUs (AMD EPYC).", "Our DFT code, HSE06 single point with band energies (10 atoms, 4×4×4 k-mesh, bands at 5 k-points): 23 s on 16 vCPUs (AMD EPYC).", "Our DFT code, r²SCAN single point with band energies (10 atoms, 6×6×6 k-mesh, bands at 4 k-points): 8 s on 4 vCPUs (AMD EPYC).", "Our DFT code, r²SCAN DFPT Γ-point phonons, permittivity and Born charges with their ground state (10 atoms, 108 k-points, 108-point k-mesh for the density and further k-points of its own for the field's response): 26 s on 4 vCPUs (AMD EPYC 9R45).", "pydefect, finite-size charge corrections, 30 runs: 2 to 4 s each on 4 vCPUs, summing to 73 s.", "Its runs, timed or not, include those on the perfect crystal, and the semilocal search for the defect's structures."]}}